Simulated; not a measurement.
{"formula": "Fe3Co", "space_group": "P2/m", "property": "electric field gradients and quadrupole couplings", "method": {"name": "r²SCAN", "program": "dft", "known_error": "In our tests on 74 crystals, none a known magnet or with a U, 83 quadrupole couplings lay typically 10% from the measured ones, but small ones can be far off, and in four salts with nearly degenerate d orbitals Fe's Mössbauer splittings were mostly 1.6 to 3 times too large."}, "notes": ["The gradients are for atoms at rest. Vzz is the tensor's principal value of largest size. A coupling is the size of eQVzz/h, for the isotope's tabulated quadrupole moment Q (Stone, IAEA, INDC(NDS)-0833, 2021). A site's number counts its element's sites in the structure's order.", "The gradients are those of the magnetic state, whose order, uneven filling of the orbitals or slight distortion can give a site a gradient or an asymmetry that the structure's symmetry forbids. Where it makes a site's atoms differ, the largest is given. An NQR line leaves out the hyperfine field of that order, which would split it.", "The remaining notes are on the crystal's structure and ground state.", "r²SCAN puts the magnetic metals Cr, Fe and Co too low in energy beside many of their compounds, so one that has been made can seem unstable, most of all where that element is among its competing phases.", "r²SCAN can give a metal moments that are too large, or that the real one lacks, and can choose the wrong order."], "caution": "Some of these results are doubtful; see the notes after them.", "values": {"sites": {"Fe1": {"Vzz_1e21_V_per_m2": 1.8, "asymmetry": 0.78}, "Fe2": {"Vzz_1e21_V_per_m2": 1.15, "asymmetry": 0.83}, "Co": {"Vzz_1e21_V_per_m2": 2.2, "asymmetry": 0.1, "Vzz_axis": "along a (towards a neighbouring Co)", "isotope": "59Co", "quadrupole_coupling_size_MHz": 22.4, "highest_NQR_line_MHz": 4.79}}}, "structure": {"cell": {"a": 2.473, "b": 4.007, "c": 4.708, "beta": 100.41}, "sites": [["Fe", "1a", 0, 0, 0], ["Fe", "2n", 0.2592, 0.5, 0.7492], ["Co", "1g", 0.5, 0, 0.5]], "relaxed_in": "r²SCAN", "starting_structure": "a calculated one from the Alexandria database"}, "ground_state": {"method": "r²SCAN", "program": "dft", "energy_above_hull_meV_per_atom": 29, "magnetic_order": "ferromagnetic"}, "notes_on_the_results": {"notes": ["By Löwdin's projections, Co's d orbitals hold 7.74 electrons, and dxy + dx²−y² − (dxz + dyz)/2 − dz² is +0.07, with z along the axis of Vzz. These counts move charge from anions to cations, so they compare only between sites with like neighbours, and to about 0.03 electron. A positive imbalance makes Vzz more positive, but uneven p orbitals, which aren't counted, often outweigh it.", "At Fe1 and Fe2, a coarser mesh of k-points may change the gradient by up to a quarter, or by 0.04 × 10²¹ V/m² where it is small.", "Where the asymmetry is near 1, Vzz's sign and axis say little.", "The remaining notes are on the crystal's structure and ground state.", "Another structure of this formula, one from the Materials Project in space group P4/mmm, lies 24 meV per atom below the crystal."]}, "run_times": {"this_property": ["r²SCAN single point with electric field gradients, 2 runs (4 atoms, spin-polarised): 2.5 min (8,788 k-points) and 3.8 min (22,496 k-points) on 16 vCPUs (AMD EPYC).", "r²SCAN single point (4 atoms, 4,620 k-points, spin-polarised): 68 s on 16 vCPUs (AMD EPYC).", "Together these used 2.0 vCPU-hours."]}}